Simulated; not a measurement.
{"formula": "CaLa2Co", "space_group": "R3m", "property": "optical response and colour of a metal", "method": {"name": "r²SCAN", "program": "dft", "known_error": "In our tests on 21 metals, its reflectance near 633 nm missed the measured one by 4 percentage points in the median, but by 19 to 28 in copper, TiN and AuAl₂, and in an earlier test by 38 in VN."}, "notes": ["The spectrum is that of independent particles, without local fields or spin–orbit coupling. The free electrons' damping isn't calculated, but taken as 0.1 eV. The transitions between bands are smeared by 0.1 eV, and their lifetimes, which would smooth peaks and dips, are left out.", "r²SCAN misplaces the f levels of La, so the transitions from or to them are unreliable.", "The remaining notes are on the crystal's structure and ground state.", "r²SCAN puts the magnetic metals Cr, Fe and Co too low in energy beside many of their compounds, so one that has been made can seem unstable, most of all where that element is among its competing phases."], "caution": "Some of these results are doubtful; see the notes after them.", "structure": {"cell": {"a": 4.025, "c": 29.563}, "sites": [["Ca", "3a", 0, 0, 0], ["La", "3a", 0, 0, 0.2185], ["La", "3a", 0, 0, 0.4515], ["Co", "3a", 0, 0, 0.8358]], "relaxed_in": "r²SCAN", "starting_structure": "a calculated one from the Alexandria database"}, "values": {"unscreened_plasma_energy_of_free_electrons_eV": null, "reflectance_percent": null, "colour_CIELAB": null}, "ground_state": {"method": "r²SCAN", "program": "dft", "energy_above_hull_meV_per_atom": 82, "magnetic_order": "ferromagnetic", "kind_of_order_is_decided_in_this_method": false}, "notes_on_the_results": {"notes": ["The DFT code's run for the spectrum lost most of the crystal's weak moments, so these figures aren't those of its magnetic state. They aren't given as values.", "The free electrons' plasma energy is 3.14 eV. With the transitions between bands, the lowest plasmon lies at 9.55 eV, where the mean ε₁ rises through zero and ε₂, with the free electrons' part, is 0.48.", "The transitions between bands give a mean ε₂ of 77 at 0.5 eV, 33 at 1 eV, 15 at 2 eV, 9.5 at 3 eV and 2.8 at 5 eV. It is already over 1 at 0.3 eV, the lowest energy that is looked at, so no onset is given. A clear window, in which it stays under 1 just above the plasmon, is looked for only where the plasmon lies under 5 eV.", "At 633 nm (1.96 eV) the mean ε is −2.7 + 15i, so that −ε₁/ε₂ is 0.18, and a flat surface reflects 52%, as a mean over polarisations. By axis it reflects 56% across c and 46% along c, a contrast of 9 points by the unrounded values.", "It reflects 56% at 450 nm, 56% at 550 nm and 53% at 650 nm. In daylight that is a lightness L* of 79, with a* = −1 (red is positive and green negative) and b* = −1 (yellow is positive and blue negative), for a chroma of 1.", "An opaque piece absorbs 40% of sunlight (AM1.5G), and a free film 10 nm thick, with its ε averaged over directions, would pass 30% of daylight.", "A sphere of it in water, far smaller than the wavelength, has a cross-section for absorption, in μm² for each μm³, of 21 from 400 to 700 nm and 6.9 from 700 to 1350 nm, as means over photon energy. Between 0.5 and 5 eV its most prominent peak is at 4.78 eV, where it is 161 and ε is −2.4 + 2.7i for the polarisation that absorbs most. The sphere's plasmon needs ε₁ near −3.5 and a small ε₂.", "From 800 to 2500 nm the transitions between bands give a mean ε₂ of 37. Within that range their ε₂ is 77 at 0.5 eV, 50 at 0.75 eV, 33 at 1 eV, 24 at 1.25 eV and 17 at 1.5 eV.", "From 1.96 eV to 2.35 eV, ε₁ is negative for one polarisation and positive for another. But to count as hyperbolic it has to be larger in size than ε₂ in both, and no such range is 0.05 eV wide. Within that stretch it comes nearest at 2.20 eV, where ε is −6.8 + 15i across c and 1.3 + 14i along c.", "The remaining notes are on the crystal's structure and ground state.", "The magnetic order is undecided, since a rougher run with opposed spins, which are slight within the atomic spheres, ended near or below parallel spins and wasn't followed up. DFT often gives a metal weak moments that the real one lacks, so this one's may not be real."]}, "run_times": {"this_property": ["r²SCAN single point with independent-particle optics (4 atoms, 2,000 k-points, 72 empty bands, spin-polarised): 17 min on 16 vCPUs (AMD EPYC)."]}}